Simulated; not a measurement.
{"material": "Al₀.₀₆₂₅Ga₀.₉₃₇₅N/Al₀.₂₅Ga₀.₇₅N on GaN(0001)", "family": "junctions of wurtzite nitrides and oxides", "design": {"substrate": "GaN", "face": "0001", "first": "Al0.0625Ga0.9375N", "second": "Al0.25Ga0.75N"}, "junction": "Al₀.₀₆₂₅Ga₀.₉₃₇₅N/Al₀.₂₅Ga₀.₇₅N on GaN(0001)", "substrate": "GaN", "face": "0001", "method": "VASP. Each layer is strained to the substrate's lattice and relaxed in r²SCAN+rVV10. Its band edges are HSE06's, plus the shift that spin–orbit coupling gives the valence edge in r²SCAN. A superlattice of the two, relaxed in r²SCAN, lines them up. An alloy's conduction edge is the centre of its lowest unfolded valley.", "check_against_measurements": {"summary": "Against ten measured wurtzite junctions, all with GaN or ZnO as one side, changes in the barrier for holes were worse than predicting none. That comes from ScAlN on GaN, which missed a second-hand value (Jin et al., 2020, as quoted by Lonergan et al., 2026) by 0.79 eV. Our DFT code gives the same barrier within 0.01, and the cause is unchecked. Scandium was left out of these rules after that was seen. The other nine missed by 0.07 on average, where their measured barriers average only 0.11 and none is over 0.25, so they miss the bar too. Of four barriers for electrons, two came out at about half the measured value, and one at over twice it. Larger barriers are unchecked, and the gaps weren't scored.", "properties": {"barrier for electrons": {"bar": "missed, with only four measured junctions against the six needed, which were 0.18 eV off on barriers that average 0.33", "least_change_taken_as_resolved": "0.35 eV"}, "barrier for holes": {"bar": "missed, with an error in a change of 0.25 eV, or 0.09 without one junction with scandium, where predicting no change has 0.17 and the bar is half of that", "least_change_taken_as_resolved": "0.35 eV"}}, "failed": {"barrier for holes, counting one junction with scandium, which was then left out of the family": "an error in a change of 0.25 eV, against a bar of 0.09 and 0.17 for predicting no change"}}, "limits": "The atoms are at rest and the interfaces abrupt. Each layer is taken as coherent and uniform, whether or not it could be grown so. This method's gaps are mostly too small, by up to about 0.3 eV in cubic III–V compounds, 0.5 in cubic II–VI ones and 0.9 in ZnO, so it can close a narrow gap that is really open. On this polar face the layers' polarisation gives them fields. The barriers are the steps at the interfaces, without those. An alloy's small cell can split its top valence bands without any strain, which lifts its valence edge. The small cell also mixes the valleys, so the conduction edge can lie 0.3 eV above the cell's lowest level, and is then uncertain by about 0.1. The line-up is the mean over two cuts of the alloy's cell, of which the first is shown.", "definition": "A barrier is the step in energy that a carrier meets in passing from the first layer into the second, as the mean of the superlattice's two interfaces. For electrons it is the second layer's conduction edge less the first's, and for holes the first layer's valence edge less the second's.", "barriers_eV": {"HSE06": {"electrons": 0.214, "holes": 0.121}, "HSE06 with spin–orbit coupling": {"electrons": 0.214, "holes": 0.123}}, "alignment_as_calculated": "of type I, with both carriers in the first layer, though its smaller barrier is near enough to zero for the method's error to change the type", "fields_along_0001_in_the_superlattices_layers_MV_per_cm": [-0.8, 0.7], "first_layer": {"material": "Al0.0625Ga0.9375N", "cell": "one special quasirandom structure of 32 atoms", "unstrained_a_by_Vegards_law_A": 3.177, "mean_strain_in_plane_percent": 0.16, "strain_along_growth_axis_percent": -0.05, "mean_tensile_stress_in_plane_GPa": 0.8, "mean_bond_lengths_A": {"Al–N": 1.897, "Ga–N": 1.948}, "band_gap_eV": {"HSE06": 3.349, "HSE06 with spin–orbit coupling": 3.346}, "HSE06_valleys_above_conduction_edge_eV": {"Γ": [0.0], "U": [2.1, 2.1, 2.1], "K": [2.98], "M": [3.01, 3.01, 3.01]}, "r2SCAN_splitting_of_top_two_valence_bands_by_strain_and_the_cells_low_symmetry_eV": 0.004, "structure_before_relaxing": {"cell_A": [[6.364, 0.0, 0.0], [-3.182, 5.511, 0.0], [0.0, 0.0, 10.326]], "symbols": ["Al", "N", "Ga", "N", "Ga", "N", "Ga", "N", "Ga", "N", "Ga", "N", "Ga", "N", "Ga", "N", "Ga", "N", "Ga", "N", "Ga", "N", "Ga", "N", "Ga", "N", "Ga", "N", "Ga", "N", "Ga", "N"], "positions_A": [[0.0, 1.837, 1.291], [0.0, 1.837, 3.227], [1.591, 0.919, 3.872], [1.591, 0.919, 0.645], [0.0, 1.837, 6.454], [0.0, 1.837, 8.39], [1.591, 0.919, 9.035], [1.591, 0.919, 5.809], [-1.591, 4.593, 1.291], [-1.591, 4.593, 3.227], [0.0, 3.674, 3.872], [0.0, 3.674, 0.645], [-1.591, 4.593, 6.454], [-1.591, 4.593, 8.39], [0.0, 3.674, 9.035], [0.0, 3.674, 5.809], [3.182, 1.837, 1.291], [3.182, 1.837, 3.227], [4.773, 0.919, 3.872], [4.773, 0.919, 0.645], [3.182, 1.837, 6.454], [3.182, 1.837, 8.39], [4.773, 0.919, 9.035], [4.773, 0.919, 5.809], [1.591, 4.593, 1.291], [1.591, 4.593, 3.227], [3.182, 3.674, 3.872], [3.182, 3.674, 0.645], [1.591, 4.593, 6.454], [1.591, 4.593, 8.39], [3.182, 3.674, 9.035], [3.182, 3.674, 5.809]]}, "structure_after_relaxing": {"cell_A": [[6.364, 0.0, 0.0], [-3.182, 5.511, 0.0], [0.0, 0.0, 10.33]], "symbols": ["Al", "N", "Ga", "N", "Ga", "N", "Ga", "N", "Ga", "N", "Ga", "N", "Ga", "N", "Ga", "N", "Ga", "N", "Ga", "N", "Ga", "N", "Ga", "N", "Ga", "N", "Ga", "N", "Ga", "N", "Ga", "N"], "positions_A": [[-0.0, 1.837, 1.282], [-0.0, 1.837, 3.179], [1.585, 0.922, 3.859], [1.556, 0.939, 0.671], [0.0, 1.837, 6.452], [-0.0, 1.837, 8.399], [1.588, 0.92, 9.043], [1.589, 0.92, 5.811], [-1.59, 4.594, 1.284], [-1.591, 4.593, 3.234], [-0.0, 3.667, 3.859], [0.0, 3.634, 0.671], [-1.589, 4.594, 6.45], [-1.588, 4.594, 8.404], [-0.0, 3.671, 9.043], [-0.0, 3.672, 5.811], [3.182, 1.836, 1.284], [3.182, 1.837, 3.234], [4.779, 0.922, 3.859], [4.808, 0.939, 0.671], [3.182, 1.835, 6.45], [3.182, 1.834, 8.404], [4.776, 0.92, 9.043], [4.775, 0.92, 5.811], [1.59, 4.594, 1.284], [1.591, 4.593, 3.234], [3.182, 3.674, 3.868], [3.182, 3.674, 0.65], [1.589, 4.594, 6.45], [1.588, 4.594, 8.404], [3.182, 3.674, 9.033], [3.182, 3.674, 5.82]]}}, "second_layer": {"material": "Al0.25Ga0.75N", "cell": "one special quasirandom structure of 32 atoms", "unstrained_a_by_Vegards_law_A": 3.162, "mean_strain_in_plane_percent": 0.63, "strain_along_growth_axis_percent": -0.18, "mean_tensile_stress_in_plane_GPa": 3.1, "mean_bond_lengths_A": {"Al–N": 1.901, "Ga–N": 1.952}, "band_gap_eV": {"HSE06": 3.684, "HSE06 with spin–orbit coupling": 3.683}, "HSE06_valleys_above_conduction_edge_eV": {"Γ": [0.0], "U": [1.89, 1.89, 1.88], "K": [2.65], "M": [2.69, 2.66, 2.66]}, "r2SCAN_splitting_of_top_two_valence_bands_by_strain_and_the_cells_low_symmetry_eV": 0.035, "structure_before_relaxing": {"cell_A": [[6.364, 0.0, 0.0], [-3.182, 5.511, 0.0], [0.0, 0.0, 10.217]], "symbols": ["Al", "N", "Ga", "N", "Ga", "N", "Ga", "N", "Ga", "N", "Al", "N", "Ga", "N", "Ga", "N", "Ga", "N", "Ga", "N", "Al", "N", "Ga", "N", "Ga", "N", "Ga", "N", "Al", "N", "Ga", "N"], "positions_A": [[0.0, 1.837, 1.277], [0.0, 1.837, 3.193], [1.591, 0.919, 3.831], [1.591, 0.919, 0.639], [0.0, 1.837, 6.386], [0.0, 1.837, 8.302], [1.591, 0.919, 8.94], [1.591, 0.919, 5.747], [-1.591, 4.593, 1.277], [-1.591, 4.593, 3.193], [0.0, 3.674, 3.831], [0.0, 3.674, 0.639], [-1.591, 4.593, 6.386], [-1.591, 4.593, 8.302], [0.0, 3.674, 8.94], [0.0, 3.674, 5.747], [3.182, 1.837, 1.277], [3.182, 1.837, 3.193], [4.773, 0.919, 3.831], [4.773, 0.919, 0.639], [3.182, 1.837, 6.386], [3.182, 1.837, 8.302], [4.773, 0.919, 8.94], [4.773, 0.919, 5.747], [1.591, 4.593, 1.277], [1.591, 4.593, 3.193], [3.182, 3.674, 3.831], [3.182, 3.674, 0.639], [1.591, 4.593, 6.386], [1.591, 4.593, 8.302], [3.182, 3.674, 8.94], [3.182, 3.674, 5.747]]}, "structure_after_relaxing": {"cell_A": [[6.364, 0.0, 0.0], [-3.182, 5.511, 0.0], [0.0, 0.0, 10.238]], "symbols": ["Al", "N", "Ga", "N", "Ga", "N", "Ga", "N", "Ga", "N", "Al", "N", "Ga", "N", "Ga", "N", "Ga", "N", "Ga", "N", "Al", "N", "Ga", "N", "Ga", "N", "Ga", "N", "Al", "N", "Ga", "N"], "positions_A": [[-0.002, 1.839, 1.278], [-0.004, 1.877, 3.183], [1.586, 0.923, 3.83], [1.555, 0.938, 0.673], [0.0, 1.843, 6.38], [-0.0, 1.839, 8.323], [1.593, 0.923, 8.95], [1.625, 0.94, 5.781], [-1.59, 4.59, 1.278], [-1.56, 4.571, 3.239], [0.001, 3.669, 3.828], [0.002, 3.634, 0.667], [-1.582, 4.59, 6.378], [-1.586, 4.593, 8.329], [0.007, 3.675, 8.951], [0.037, 3.692, 5.725], [3.183, 1.837, 1.269], [3.184, 1.839, 3.212], [4.776, 0.92, 3.839], [4.809, 0.936, 0.664], [3.184, 1.836, 6.385], [3.182, 1.833, 8.281], [4.771, 0.915, 8.94], [4.74, 0.9, 5.8], [1.589, 4.593, 1.28], [1.558, 4.574, 3.233], [3.179, 3.674, 3.85], [3.179, 3.676, 0.641], [1.586, 4.591, 6.372], [1.585, 4.593, 8.271], [3.175, 3.673, 8.927], [3.148, 3.654, 5.81]]}}, "superlattice_before_relaxing": {"cell_A": [[6.364, 0.0, 0.0], [-3.182, 5.511, 0.0], [0.0, 0.0, 30.852]], "symbols": ["Al", "N", "Ga", "N", "Ga", "N", "Ga", "N", "Ga", "N", "Ga", "N", "Ga", "N", "Ga", "N", "Ga", "N", "Ga", "N", "Ga", "N", "Ga", "N", "Ga", "N", "Ga", "N", "Ga", "N", "Ga", "N", "Al", "N", "Ga", "N", "Ga", "N", "Ga", "N", "Ga", "N", "Ga", "N", "Ga", "N", "Ga", "N", "Al", "N", "Ga", "N", "Ga", "N", "Ga", "N", "Ga", "N", "Al", "N", "Ga", "N", "Ga", "N", "Ga", "N", "Ga", "N", "Al", "N", "Ga", "N", "Ga", "N", "Ga", "N", "Al", "N", "Ga", "N", "Al", "N", "Ga", "N", "Ga", "N", "Al", "N", "Ga", "N", "Ga", "N", "Ga", "N", "Ga", "N"], "positions_A": [[-0.0, 1.837, 1.282], [-0.0, 1.837, 3.179], [1.585, 0.922, 3.859], [1.556, 0.939, 0.671], [0.0, 1.837, 6.452], [-0.0, 1.837, 8.399], [1.588, 0.92, 9.043], [1.589, 0.92, 5.811], [-1.59, 4.594, 1.284], [-1.591, 4.593, 3.234], [-0.0, 3.667, 3.859], [-0.0, 3.634, 0.671], [-1.589, 4.594, 6.45], [-1.588, 4.594, 8.404], [-0.0, 3.671, 9.043], [-0.0, 3.672, 5.811], [3.182, 1.836, 1.284], [3.182, 1.837, 3.234], [4.779, 0.922, 3.859], [4.808, 0.939, 0.671], [3.182, 1.835, 6.45], [3.182, 1.834, 8.404], [4.776, 0.92, 9.043], [4.775, 0.92, 5.811], [1.59, 4.594, 1.284], [1.591, 4.593, 3.234], [3.182, 3.674, 3.868], [3.182, 3.674, 0.65], [1.589, 4.594, 6.45], [1.588, 4.594, 8.404], [3.182, 3.674, 9.033], [3.182, 3.674, 5.82], [-0.0, 1.837, 11.612], [-0.0, 1.837, 13.509], [1.585, 0.922, 14.189], [1.556, 0.939, 11.001], [-1.59, 4.594, 11.615], [-1.591, 4.593, 13.565], [-0.0, 3.667, 14.189], [-0.0, 3.634, 11.001], [3.182, 1.836, 11.615], [3.182, 1.837, 13.565], [4.779, 0.922, 14.189], [4.808, 0.939, 11.001], [1.59, 4.594, 11.615], [1.591, 4.593, 13.565], [3.182, 3.674, 14.199], [3.182, 3.674, 10.98], [-0.002, 1.839, 16.773], [-0.004, 1.877, 18.679], [1.586, 0.923, 19.325], [1.555, 0.938, 16.168], [0.0, 1.843, 21.875], [-0.0, 1.839, 23.818], [1.593, 0.923, 24.446], [1.625, 0.94, 21.276], [-1.59, 4.59, 16.774], [-1.56, 4.571, 18.734], [0.001, 3.669, 19.324], [0.002, 3.634, 16.162], [-1.582, 4.59, 21.874], [-1.586, 4.593, 23.824], [0.007, 3.675, 24.447], [0.037, 3.692, 21.221], [3.183, 1.837, 16.765], [3.184, 1.839, 18.708], [4.776, 0.92, 19.335], [4.809, 0.936, 16.159], [3.184, 1.836, 21.88], [3.182, 1.833, 23.777], [4.771, 0.915, 24.436], [4.74, 0.9, 21.296], [1.589, 4.593, 16.776], [1.558, 4.574, 18.729], [3.179, 3.674, 19.346], [3.179, 3.676, 16.137], [1.586, 4.591, 21.867], [1.585, 4.593, 23.766], [3.175, 3.673, 24.423], [3.148, 3.654, 21.306], [-0.002, 1.839, 27.011], [-0.004, 1.877, 28.917], [1.586, 0.923, 29.563], [1.555, 0.938, 26.406], [-1.59, 4.59, 27.012], [-1.56, 4.571, 28.972], [0.001, 3.669, 29.562], [0.002, 3.634, 26.4], [3.183, 1.837, 27.003], [3.184, 1.839, 28.946], [4.776, 0.92, 29.573], [4.809, 0.936, 26.397], [1.589, 4.593, 27.014], [1.558, 4.574, 28.967], [3.179, 3.674, 29.583], [3.179, 3.676, 26.375]]}, "superlattice_after_relaxing": {"cell_A": [[6.364, 0.0, 0.0], [-3.182, 5.511, 0.0], [0.0, 0.0, 30.852]], "symbols": ["Al", "N", "Ga", "N", "Ga", "N", "Ga", "N", "Ga", "N", "Ga", "N", "Ga", "N", "Ga", "N", "Ga", "N", "Ga", "N", "Ga", "N", "Ga", "N", "Ga", "N", "Ga", "N", "Ga", "N", "Ga", "N", "Al", "N", "Ga", "N", "Ga", "N", "Ga", "N", "Ga", "N", "Ga", "N", "Ga", "N", "Ga", "N", "Al", "N", "Ga", "N", "Ga", "N", "Ga", "N", "Ga", "N", "Al", "N", "Ga", "N", "Ga", "N", "Ga", "N", "Ga", "N", "Al", "N", "Ga", "N", "Ga", "N", "Ga", "N", "Al", "N", "Ga", "N", "Al", "N", "Ga", "N", "Ga", "N", "Al", "N", "Ga", "N", "Ga", "N", "Ga", "N", "Ga", "N"], "positions_A": [[-0.0, 1.842, 1.279], [-0.0, 1.839, 3.177], [1.584, 0.92, 3.855], [1.553, 0.938, 0.675], [-0.0, 1.836, 6.454], [-0.001, 1.836, 8.404], [1.588, 0.92, 9.048], [1.588, 0.918, 5.812], [-1.583, 4.588, 1.276], [-1.588, 4.591, 3.23], [-0.0, 3.666, 3.861], [-0.0, 3.626, 0.62], [-1.59, 4.593, 6.452], [-1.589, 4.594, 8.41], [-0.001, 3.671, 9.047], [-0.0, 3.671, 5.815], [3.182, 1.833, 1.285], [3.182, 1.835, 3.235], [4.78, 0.92, 3.854], [4.811, 0.938, 0.677], [3.182, 1.835, 6.449], [3.182, 1.834, 8.408], [4.775, 0.92, 9.048], [4.775, 0.918, 5.811], [1.582, 4.588, 1.276], [1.587, 4.59, 3.23], [3.182, 3.674, 3.862], [3.182, 3.672, 0.663], [1.59, 4.593, 6.452], [1.588, 4.594, 8.41], [3.181, 3.673, 9.04], [3.182, 3.674, 5.819], [-0.0, 1.837, 11.613], [-0.0, 1.837, 13.508], [1.579, 0.924, 14.199], [1.556, 0.939, 11.007], [-1.589, 4.594, 11.621], [-1.589, 4.595, 13.573], [-0.001, 3.663, 14.195], [-0.001, 3.633, 11.007], [3.181, 1.834, 11.623], [3.181, 1.834, 13.577], [4.784, 0.924, 14.197], [4.807, 0.939, 11.007], [1.588, 4.594, 11.621], [1.588, 4.595, 13.573], [3.182, 3.676, 14.196], [3.181, 3.674, 10.991], [-0.002, 1.84, 16.778], [-0.003, 1.879, 18.68], [1.587, 0.924, 19.327], [1.55, 0.94, 16.162], [0.0, 1.845, 21.872], [0.001, 1.84, 23.815], [1.594, 0.924, 24.443], [1.626, 0.942, 21.275], [-1.588, 4.592, 16.773], [-1.558, 4.573, 18.733], [0.002, 3.671, 19.324], [-0.001, 3.629, 16.152], [-1.583, 4.591, 21.871], [-1.586, 4.594, 23.821], [0.008, 3.676, 24.444], [0.038, 3.694, 21.218], [3.183, 1.836, 16.761], [3.183, 1.839, 18.704], [4.776, 0.92, 19.334], [4.814, 0.94, 16.158], [3.185, 1.838, 21.879], [3.183, 1.835, 23.774], [4.772, 0.915, 24.433], [4.74, 0.901, 21.294], [1.586, 4.593, 16.769], [1.556, 4.575, 18.724], [3.178, 3.675, 19.341], [3.182, 3.678, 16.143], [1.587, 4.592, 21.866], [1.587, 4.594, 23.763], [3.176, 3.674, 24.424], [3.148, 3.654, 21.301], [-0.0, 1.841, 27.005], [-0.001, 1.88, 28.905], [1.58, 0.924, 29.57], [1.556, 0.939, 26.401], [-1.586, 4.592, 27.011], [-1.553, 4.574, 28.97], [-0.0, 3.664, 29.569], [0.003, 3.636, 26.396], [3.183, 1.835, 27.005], [3.183, 1.835, 28.951], [4.784, 0.924, 29.573], [4.809, 0.936, 26.395], [1.587, 4.594, 27.019], [1.554, 4.575, 28.975], [3.183, 3.676, 29.572], [3.179, 3.677, 26.378]]}, "run_times": ["r²SCAN+rVV10 relaxation of a strained layer in VASP, 2 runs (32 atoms): 1,285 to 1,335 s each on 16 vCPUs (AMD EPYC, Intel Xeon).", "r²SCAN and HSE06 levels of a strained layer in VASP, 2 runs (32 atoms): 2,444 to 3,605 s each on 16 vCPUs (AMD EPYC).", "r²SCAN levels of a strained layer, without and with spin–orbit coupling, in VASP, 2 runs (32 atoms): 864 to 875 s each on 16 vCPUs (Intel Xeon).", "r²SCAN relaxation of the superlattice in VASP, 2 runs (96 atoms): 1,475 to 1,914 s each on 60 vCPUs (AMD EPYC)."]}